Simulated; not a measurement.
{"formula": "Ba2Ga5Al3", "space_group": "P-4m2", "property": "plasma frequency and Fermi velocity", "method": {"name": "r²SCAN", "program": "The DFT code and BoltzTraP2 26.3.1", "known_error": "In our tests on 28 metals, its plasma frequencies missed the measured ones by 13% in the median and were mostly too high, most of all in the magnets Fe and FeSn, at 1.7 and 2.6 times the measured."}, "notes": ["The sums over the Fermi surface are at 300 K, without spin–orbit coupling. The plasma frequency is Drude's, unscreened. All electrons are taken to have one mean free path λ, which isn't calculated. Correlations that make electrons heavier are left out."], "caution": "Some of these results are doubtful; see the notes after them.", "values": {"plasma_frequency_eV": 3.66, "rms_fermi_velocity_1e5_m_per_s": 7.1, "resistivity_times_mean_free_path_1e-16_ohm_m2": 28.4, "lowest_plasma_frequency_eV": 2.12, "highest_plasma_frequency_eV": 4.23, "resistivity_times_mean_free_path_along_best_axis_1e-16_ohm_m2": 22.1, "resistivity_times_mean_free_path_along_worst_axis_1e-16_ohm_m2": 66.4}, "structure": {"cell": {"a": 4.563, "c": 10.953}, "sites": [["Ba", "2g", 0, 0.5, 0.2446], ["Ga", "1a", 0, 0, 0], ["Ga", "1b", 0.5, 0.5, 0], ["Ga", "1c", 0.5, 0.5, 0.5], ["Ga", "2g", 0, 0.5, 0.872], ["Al", "1d", 0, 0, 0.5], ["Al", "2g", 0, 0.5, 0.6315]], "relaxed_in": "r²SCAN", "starting_structure": "a calculated one from the Alexandria database"}, "ground_state": {"method": "r²SCAN", "program": "dft", "energy_above_hull_meV_per_atom": 34, "magnetic_order": "none"}, "notes_on_the_results": {"notes": ["The plasma frequency is 4.23 eV in the ab plane and 2.12 along c, with a root mean square of 3.66. On their own k-mesh, these sums have 0.23 states per eV and atom at the Fermi level.", "The resistivity times λ is 22.1 × 10⁻¹⁶ Ω m² in the ab plane and 66.4 along c, with a harmonic mean of 28.4.", "These figures aren't quite converged: between the two densest k-meshes that were used, the lowest, the middle and the highest plasma frequency differ by 0.03, 0.14 and 0.14 eV, and their root mean square by 3%.", "A check of the slopes at some points suggests that the interpolation makes the plasma frequency about 3% too low.", "The remaining notes are on the crystal's structure and ground state.", "Another structure of this formula, one from Alexandria in space group Ibam, lies 17 meV per atom below the crystal."]}, "run_times": {"this_property": ["r²SCAN single point with band energies (10 atoms, 196 k-points, bands at 40 k-points): 19 s on 4 vCPUs (AMD EPYC).", "r²SCAN single point with band energies, 16 runs (10 atoms, 196 k-points): from 9 s (bands at 105 k-points) to 3.1 min (bands at 1,964 k-points) on 16 vCPUs, summing to 14 min.", "BoltzTraP2, band interpolation and Boltzmann transport, 5 runs (10 atoms): from 4 s (5 bands, 40 irreducible k-points) to 19 s (6 bands, 1,470 irreducible k-points) on 4 vCPUs (Intel Xeon), summing to 42 s.", "BoltzTraP2, band interpolation and Boltzmann transport, 2 runs (10 atoms, 6 bands): 75 s (3,927 irreducible k-points) and 10 min (10,773 irreducible k-points) on 32 vCPUs (Intel Xeon).", "Together these used 9.8 vCPU-hours."]}}